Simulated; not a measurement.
{"formula": "AgCuSe", "space_group": "C2/m", "property": "electric field gradients and quadrupole couplings", "method": {"name": "r²SCAN", "program": "dft", "known_error": "In our tests on 74 crystals, 83 quadrupole couplings of various elements lay typically 10% from the measured ones, and within 25% four times in five, though small ones can be far off."}, "notes": ["The gradients are for atoms at rest. Vzz is the tensor's principal value of largest size. A coupling is the size of eQVzz/h, for the isotope's tabulated quadrupole moment Q (Stone, IAEA, INDC(NDS)-0833, 2021).", "The remaining notes are on the crystal's structure and ground state.", "r²SCAN puts Cu's and Ag's filled d levels too high, so such a compound's gap is typically 0.6 to 1.1 eV too narrow, and can close."], "caution": "Some of these results are doubtful; see the notes after them.", "structure": {"cell": {"a": 7.688, "b": 5.139, "c": 6.198, "beta": 101.51}, "sites": [["Ag", "4i", 0.0522, 0, 0.2603], ["Cu", "4e", 0.25, 0.25, 0], ["Se", "4i", 0.2948, 0, 0.7063]], "relaxed_in": "r²SCAN", "starting_structure": "a calculated one from the Alexandria database"}, "values": {"sites": {"Ag": {"Vzz_1e21_V_per_m2": 5.12, "asymmetry": 0.7}, "Cu": {"Vzz_1e21_V_per_m2": -5.01, "asymmetry": 0.34, "Vzz_axis": "towards a neighbouring Se", "isotope": "63Cu", "quadrupole_coupling_size_MHz": 26.7, "highest_NQR_line_MHz": 13.6}, "Se": {"Vzz_1e21_V_per_m2": -8.21, "asymmetry": 0.2}}}, "ground_state": {"method": "r²SCAN", "program": "dft", "energy_above_hull_meV_per_atom": 8, "magnetic_order": "none"}, "notes_on_the_results": {"notes": ["By Löwdin's projections, Cu's d orbitals hold 9.78 electrons, and dxy + dx²−y² − (dxz + dyz)/2 − dz² is +0.14, with z along the axis of Vzz. These counts move charge from anions to cations, so they compare only between sites with like neighbours, and to about 0.03 electron. A positive imbalance makes Vzz more positive, but uneven p orbitals, which aren't counted, often outweigh it.", "At Ag and Se, a coarser mesh of k-points may change the gradient by up to a quarter, or by 0.04 × 10²¹ V/m² where it is small.", "The remaining notes are on the crystal's structure and ground state.", "Only estimates put some other structures of this formula higher, so one may still be lower. They rest partly on a stored DFT result in the DFT code's r²SCAN+rVV10, shifted by a fit to the scale of the DFT code's r²SCAN, and partly on a structure that a learned potential relaxed, and DFT didn't."]}, "run_times": {"this_property": ["r²SCAN single point with electric field gradients, 2 runs (6 atoms): 19 s (1,680 k-points) and 37 s (3,388 k-points) on 16 vCPUs (AMD EPYC).", "r²SCAN single point (6 atoms, 784 k-points): 45 s on 4 vCPUs (AMD EPYC).", "Together these used 18 vCPU-minutes."]}}